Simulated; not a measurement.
{"formula": "Na5TaO5", "space_group": "C2/c", "property": "shifts of the vibrations at Γ with pressure", "method": {"name": "harmonic modes at Γ, from force constants by perturbation theory in r²SCAN, in cells with 2% less and more volume, with the shape and atoms relaxed", "program": "Our DFT code, with our own scripts for the modes and their slopes", "known_error": "In our tests on 14 insulators without moments, half of 62 measured slopes, all under 10 cm⁻¹ per GPa, were met within 0.4, and nine in ten within 1.1."}, "notes": ["A Grüneisen parameter is −d ln ν/d ln V, and a slope is that times the frequency over the bulk modulus, both at zero pressure and 0 K.", "In our tests, two codes' Grüneisen parameters differed by up to 0.15 for lines above 170 cm⁻¹, and mostly by up to 0.4 for those from 90 to 150, and none under 90 was compared. For a line near 90 cm⁻¹ that pressure softens fast, they were −5.9 and −4.4.", "Polar modes are taken at their transverse frequencies.", "The cell's angles change too, so the axes' changes needn't add up to the volume's.", "The values leave out spin–orbit coupling.", "The remaining notes are on the crystal's structure and ground state.", "In a wide-gap oxide of Ti, V, Nb, Ta, Mo or W, the gap in r²SCAN is typically 0 to 15% below the measured edge of absorption, by our tests."], "values": {"highest_mode_slope_cm-1_per_GPa": 6.8, "highest_mode_gruneisen_parameter": 0.54, "least_gruneisen_parameter_of_modes_from_50_cm-1": -0.9, "modes": [{"frequency_cm-1": 82, "symmetry": "Bg", "allowed_in": "Raman", "gruneisen_parameter": 1.1, "slope_cm-1_per_GPa": 1.4, "kinetic_energy_and_motion": "Ta 57%, O 24%, Na 19%; shifts TaO₅ groups"}, {"frequency_cm-1": 88, "symmetry": "Bg", "allowed_in": "Raman", "gruneisen_parameter": -0.9, "slope_cm-1_per_GPa": -1.2, "kinetic_energy_and_motion": "O 43%, Ta 39%, Na 17%"}, {"frequency_cm-1": 95, "symmetry": "Ag", "allowed_in": "Raman", "gruneisen_parameter": 0.4, "slope_cm-1_per_GPa": 0.7, "kinetic_energy_and_motion": "Ta 65%, O 21%; shifts TaO₅ groups"}, {"frequency_cm-1": 117, "symmetry": "Bg", "allowed_in": "Raman", "gruneisen_parameter": 0.6, "slope_cm-1_per_GPa": 1.1, "kinetic_energy_and_motion": "Na 43%, Ta 35%, O 22%"}, {"frequency_cm-1": 124, "symmetry": "Au", "allowed_in": "infrared", "gruneisen_parameter": 2.4, "slope_cm-1_per_GPa": 4.8, "kinetic_energy_and_motion": "Na 92%"}, {"frequency_cm-1": 124, "symmetry": "Ag", "allowed_in": "Raman", "gruneisen_parameter": 1.0, "slope_cm-1_per_GPa": 2.0, "kinetic_energy_and_motion": "Na 82%"}, {"frequency_cm-1": 128, "symmetry": "Bu", "allowed_in": "infrared", "gruneisen_parameter": 0.6, "slope_cm-1_per_GPa": 1.3, "kinetic_energy_and_motion": "Na 75%, O 22%"}, {"frequency_cm-1": 132, "symmetry": "Bu", "allowed_in": "infrared", "gruneisen_parameter": 0.4, "slope_cm-1_per_GPa": 0.8, "kinetic_energy_and_motion": "Na 52%, O 46%"}, {"frequency_cm-1": 144, "symmetry": "Ag", "allowed_in": "Raman", "gruneisen_parameter": 0.8, "slope_cm-1_per_GPa": 2.0, "kinetic_energy_and_motion": "Na 84%, O 16%"}, {"frequency_cm-1": 150, "symmetry": "Bu", "allowed_in": "infrared", "gruneisen_parameter": 1.9, "slope_cm-1_per_GPa": 4.6, "kinetic_energy_and_motion": "Na 78%, Ta 16%"}, {"frequency_cm-1": 153, "symmetry": "Bg", "allowed_in": "Raman", "gruneisen_parameter": 1.4, "slope_cm-1_per_GPa": 3.4, "kinetic_energy_and_motion": "Na 78%"}, {"frequency_cm-1": 155, "symmetry": "Au", "allowed_in": "infrared", "gruneisen_parameter": 0.7, "slope_cm-1_per_GPa": 1.8, "kinetic_energy_and_motion": "Na 77%, O 22%"}, {"frequency_cm-1": 167, "symmetry": "Au", "allowed_in": "infrared", "gruneisen_parameter": 2.7, "slope_cm-1_per_GPa": 7.5, "kinetic_energy_and_motion": "Na 84%"}, {"frequency_cm-1": 174, "symmetry": "Bg", "allowed_in": "Raman", "gruneisen_parameter": 2.42, "slope_cm-1_per_GPa": 6.9, "kinetic_energy_and_motion": "Na 88%"}, {"frequency_cm-1": 180, "symmetry": "Ag", "allowed_in": "Raman", "gruneisen_parameter": 1.92, "slope_cm-1_per_GPa": 5.7, "kinetic_energy_and_motion": "Na 89%"}, {"frequency_cm-1": 188, "symmetry": "Bu", "allowed_in": "infrared", "gruneisen_parameter": 1.83, "slope_cm-1_per_GPa": 5.6, "kinetic_energy_and_motion": "Na 73%, Ta 20%"}, {"frequency_cm-1": 192, "symmetry": "Ag", "allowed_in": "Raman", "gruneisen_parameter": 2.64, "slope_cm-1_per_GPa": 8.3, "kinetic_energy_and_motion": "Na 81%, O 19%"}, {"frequency_cm-1": 193, "symmetry": "Au", "allowed_in": "infrared", "gruneisen_parameter": 1.71, "slope_cm-1_per_GPa": 5.4, "kinetic_energy_and_motion": "Na 88%"}, {"frequency_cm-1": 203, "symmetry": "Bg", "allowed_in": "Raman", "gruneisen_parameter": 1.69, "slope_cm-1_per_GPa": 5.6, "kinetic_energy_and_motion": "Na 67%, O 26%"}, {"frequency_cm-1": 214, "symmetry": "Bu", "allowed_in": "infrared", "gruneisen_parameter": 1.56, "slope_cm-1_per_GPa": 5.5, "kinetic_energy_and_motion": "Na 52%, O 47%"}, {"frequency_cm-1": 214, "symmetry": "Au", "allowed_in": "infrared", "gruneisen_parameter": 1.59, "slope_cm-1_per_GPa": 5.6, "kinetic_energy_and_motion": "Na 64%, O 35%"}, {"frequency_cm-1": 218, "symmetry": "Ag", "allowed_in": "Raman", "gruneisen_parameter": 1.98, "slope_cm-1_per_GPa": 7.1, "kinetic_energy_and_motion": "Na 86%"}, {"frequency_cm-1": 220, "symmetry": "Bg", "allowed_in": "Raman", "gruneisen_parameter": 1.64, "slope_cm-1_per_GPa": 5.9, "kinetic_energy_and_motion": "Na 91%"}, {"frequency_cm-1": 224, "symmetry": "Au", "allowed_in": "infrared", "gruneisen_parameter": 1.21, "slope_cm-1_per_GPa": 4.4, "kinetic_energy_and_motion": "Na 85%"}, {"frequency_cm-1": 227, "symmetry": "Bu", "allowed_in": "infrared", "gruneisen_parameter": 1.18, "slope_cm-1_per_GPa": 4.4, "kinetic_energy_and_motion": "Na 88%"}, {"frequency_cm-1": 227, "symmetry": "Bg", "allowed_in": "Raman", "gruneisen_parameter": 1.29, "slope_cm-1_per_GPa": 4.8, "kinetic_energy_and_motion": "Na 89%"}, {"frequency_cm-1": 239, "symmetry": "Bu", "allowed_in": "infrared", "gruneisen_parameter": 1.17, "slope_cm-1_per_GPa": 4.6, "kinetic_energy_and_motion": "Na 63%, O 23%"}, {"frequency_cm-1": 245, "symmetry": "Ag", "allowed_in": "Raman", "gruneisen_parameter": 0.8, "slope_cm-1_per_GPa": 3.2, "kinetic_energy_and_motion": "Na 60%, O 39%"}, {"frequency_cm-1": 245, "symmetry": "Bg", "allowed_in": "Raman", "gruneisen_parameter": 1.0, "slope_cm-1_per_GPa": 4.0, "kinetic_energy_and_motion": "O 59%, Na 39%"}, {"frequency_cm-1": 264, "symmetry": "Au", "allowed_in": "infrared", "gruneisen_parameter": 1.27, "slope_cm-1_per_GPa": 5.5, "kinetic_energy_and_motion": "Na 75%, O 18%"}, {"frequency_cm-1": 264, "symmetry": "Bu", "allowed_in": "infrared", "gruneisen_parameter": 1.3, "slope_cm-1_per_GPa": 5.7, "kinetic_energy_and_motion": "Na 82%"}, {"frequency_cm-1": 269, "symmetry": "Bg", "allowed_in": "Raman", "gruneisen_parameter": 0.77, "slope_cm-1_per_GPa": 3.4, "kinetic_energy_and_motion": "Na 69%, O 31%"}, {"frequency_cm-1": 272, "symmetry": "Ag", "allowed_in": "Raman", "gruneisen_parameter": 1.51, "slope_cm-1_per_GPa": 6.7, "kinetic_energy_and_motion": "Na 74%, O 26%"}, {"frequency_cm-1": 278, "symmetry": "Au", "allowed_in": "infrared", "gruneisen_parameter": 1.0, "slope_cm-1_per_GPa": 4.6, "kinetic_energy_and_motion": "Na 57%, O 43%"}, {"frequency_cm-1": 278, "symmetry": "Bg", "allowed_in": "Raman", "gruneisen_parameter": 1.4, "slope_cm-1_per_GPa": 6.4, "kinetic_energy_and_motion": "Na 62%, O 35%"}, {"frequency_cm-1": 278, "symmetry": "Ag", "allowed_in": "Raman", "gruneisen_parameter": 1.58, "slope_cm-1_per_GPa": 7.2, "kinetic_energy_and_motion": "Na 75%, O 20%"}, {"frequency_cm-1": 282, "symmetry": "Bu", "allowed_in": "infrared", "gruneisen_parameter": 1.66, "slope_cm-1_per_GPa": 7.7, "kinetic_energy_and_motion": "Na 51%, O 47%"}, {"frequency_cm-1": 302, "symmetry": "Bg", "allowed_in": "Raman", "gruneisen_parameter": 1.53, "slope_cm-1_per_GPa": 7.6, "kinetic_energy_and_motion": "Na 84%"}, {"frequency_cm-1": 305, "symmetry": "Au", "allowed_in": "infrared", "gruneisen_parameter": 1.26, "slope_cm-1_per_GPa": 6.3, "kinetic_energy_and_motion": "O 72%, Na 28%; turns TaO₅ groups"}, {"frequency_cm-1": 308, "symmetry": "Ag", "allowed_in": "Raman", "gruneisen_parameter": 1.25, "slope_cm-1_per_GPa": 6.3, "kinetic_energy_and_motion": "O 50%, Na 50%"}, {"frequency_cm-1": 310, "symmetry": "Bu", "allowed_in": "infrared", "gruneisen_parameter": 1.29, "slope_cm-1_per_GPa": 6.6, "kinetic_energy_and_motion": "Na 80%, O 17%"}, {"frequency_cm-1": 331, "symmetry": "Bu", "allowed_in": "infrared", "gruneisen_parameter": 1.38, "slope_cm-1_per_GPa": 7.5, "kinetic_energy_and_motion": "O 91%; bends TaO₅ groups"}, {"frequency_cm-1": 344, "symmetry": "Bg", "allowed_in": "Raman", "gruneisen_parameter": 1.53, "slope_cm-1_per_GPa": 8.7, "kinetic_energy_and_motion": "O 72%, Na 25%; bends TaO₅ groups"}, {"frequency_cm-1": 346, "symmetry": "Au", "allowed_in": "infrared", "gruneisen_parameter": 0.85, "slope_cm-1_per_GPa": 4.8, "kinetic_energy_and_motion": "O 82%; bends TaO₅ groups"}, {"frequency_cm-1": 359, "symmetry": "Bu", "allowed_in": "infrared", "gruneisen_parameter": 0.7, "slope_cm-1_per_GPa": 4.1, "kinetic_energy_and_motion": "O 67%, Na 18%, Ta 15%; bends TaO₅ groups"}, {"frequency_cm-1": 370, "symmetry": "Ag", "allowed_in": "Raman", "gruneisen_parameter": 0.66, "slope_cm-1_per_GPa": 4.0, "kinetic_energy_and_motion": "O 89%; bends TaO₅ groups"}, {"frequency_cm-1": 374, "symmetry": "Bg", "allowed_in": "Raman", "gruneisen_parameter": 0.62, "slope_cm-1_per_GPa": 3.8, "kinetic_energy_and_motion": "O 83%; bends TaO₅ groups"}, {"frequency_cm-1": 391, "symmetry": "Bu", "allowed_in": "infrared", "gruneisen_parameter": 0.99, "slope_cm-1_per_GPa": 6.4, "kinetic_energy_and_motion": "O 82%; bends TaO₅ groups"}, {"frequency_cm-1": 408, "symmetry": "Bg", "allowed_in": "Raman", "gruneisen_parameter": 0.99, "slope_cm-1_per_GPa": 6.6, "kinetic_energy_and_motion": "O 88%; bends TaO₅ groups"}, {"frequency_cm-1": 408, "symmetry": "Bu", "allowed_in": "infrared", "gruneisen_parameter": 0.81, "slope_cm-1_per_GPa": 5.4, "kinetic_energy_and_motion": "O 94%; bends TaO₅ groups"}, {"frequency_cm-1": 443, "symmetry": "Bg", "allowed_in": "Raman", "gruneisen_parameter": 0.6, "slope_cm-1_per_GPa": 4.4, "kinetic_energy_and_motion": "O 91%; bends TaO₅ groups"}, {"frequency_cm-1": 472, "symmetry": "Ag", "allowed_in": "Raman", "gruneisen_parameter": 0.59, "slope_cm-1_per_GPa": 4.5, "kinetic_energy_and_motion": "O 99%; bends TaO₅ groups"}, {"frequency_cm-1": 489, "symmetry": "Bu", "allowed_in": "infrared", "gruneisen_parameter": 0.89, "slope_cm-1_per_GPa": 7.1, "kinetic_energy_and_motion": "O 97%; stretches Ta–O antisymmetrically"}, {"frequency_cm-1": 489, "symmetry": "Au", "allowed_in": "infrared", "gruneisen_parameter": 0.63, "slope_cm-1_per_GPa": 5.1, "kinetic_energy_and_motion": "O 93%; bends TaO₅ groups"}, {"frequency_cm-1": 520, "symmetry": "Bg", "allowed_in": "Raman", "gruneisen_parameter": 0.88, "slope_cm-1_per_GPa": 7.5, "kinetic_energy_and_motion": "O 92%; stretches Ta–O antisymmetrically"}, {"frequency_cm-1": 541, "symmetry": "Ag", "allowed_in": "Raman", "gruneisen_parameter": 0.88, "slope_cm-1_per_GPa": 7.8, "kinetic_energy_and_motion": "O 99%; stretches Ta–O antisymmetrically"}, {"frequency_cm-1": 541, "symmetry": "Au", "allowed_in": "infrared", "gruneisen_parameter": 0.88, "slope_cm-1_per_GPa": 7.8, "kinetic_energy_and_motion": "O 99%; stretches Ta–O antisymmetrically"}, {"frequency_cm-1": 603, "symmetry": "Bu", "allowed_in": "infrared", "gruneisen_parameter": 0.69, "slope_cm-1_per_GPa": 6.8, "kinetic_energy_and_motion": "O 90%; stretches Ta–O antisymmetrically"}, {"frequency_cm-1": 644, "symmetry": "Ag", "allowed_in": "Raman", "gruneisen_parameter": 0.79, "slope_cm-1_per_GPa": 8.3, "kinetic_energy_and_motion": "O 90%; stretches Ta–O antisymmetrically"}, {"frequency_cm-1": 656, "symmetry": "Au", "allowed_in": "infrared", "gruneisen_parameter": 0.78, "slope_cm-1_per_GPa": 8.4, "kinetic_energy_and_motion": "O 89%; stretches Ta–O antisymmetrically"}, {"frequency_cm-1": 678, "symmetry": "Bg", "allowed_in": "Raman", "gruneisen_parameter": 0.59, "slope_cm-1_per_GPa": 6.6, "kinetic_energy_and_motion": "O 89%; stretches Ta–O antisymmetrically"}, {"frequency_cm-1": 761, "symmetry": "Au", "allowed_in": "infrared", "gruneisen_parameter": 0.55, "slope_cm-1_per_GPa": 6.8, "kinetic_energy_and_motion": "O 99%; stretches Ta–O symmetrically"}, {"frequency_cm-1": 765, "symmetry": "Ag", "allowed_in": "Raman", "gruneisen_parameter": 0.54, "slope_cm-1_per_GPa": 6.8, "kinetic_energy_and_motion": "O 100%; stretches Ta–O symmetrically"}], "bulk_modulus_GPa": 61, "percent_change_of_axes_for_1_percent_of_volume": {"a": 0.26, "b": 0.44, "c": 0.27}}, "structure": {"cell": {"a": 6.264, "b": 10.199, "c": 9.984, "beta": 106.72}, "sites": [["Na", "4e", 0, 0.1699, 0.25], ["Na", "8f", 0.166, 0.3413, 0.0786], ["Na", "8f", 0.1705, 0.1147, 0.5492], ["Ta", "4e", 0, 0.5922, 0.25], ["O", "4e", 0, 0.4067, 0.25], ["O", "8f", 0.1318, 0.3286, 0.6182], ["O", "8f", 0.2033, 0.1068, 0.1047]], "relaxed_in": "r²SCAN", "starting_structure": "a calculated one from the Materials Project"}, "ground_state": {"method": "r²SCAN", "program": "our DFT code", "energy_above_hull_meV_per_atom": 0, "magnetic_order": "none"}, "notes_on_the_results": {"notes": ["A separate calculation of its harmonic spectrum, by frozen waves, found no imaginary mode at its own wavevectors.", "The remaining notes are on the crystal's structure and ground state.", "An estimate puts this formula's other structure higher. It rests on a stored DFT result in ABINIT's r²SCAN, shifted by a fit to the scale of our DFT code's r²SCAN. Only the shift depends on a structure that a learned potential relaxed."]}, "run_times": {"this_property": ["Our DFT code, r²SCAN relaxation in a fixed cell, 7 runs (22 atoms, 135 k-points): from 19 s (3 steps) to 27 s (5 steps) on 16 vCPUs (AMD EPYC), summing to 2.6 min.", "Our DFT code, r²SCAN DFPT Γ-point phonons with their ground state, 3 runs (22 atoms, 45 k-points): 20 to 65 s each on 16 vCPUs, summing to 2.5 min.", "Together these used 80 vCPU-minutes."]}}